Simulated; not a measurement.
{"formula": "Zr3Al3N", "space_group": "Fd-3m", "property": "relaxed structure and formation energy", "method": {"name": "r²SCAN", "program": "dft", "known_error": "On alloys and other crystals with few anions or none in our tests, it missed measured formation enthalpies by 0.05 eV per atom and volumes by 1.5% on average. Its competing phases and elements may have used one too. Put on one zero, their energies agreed within 0.13 meV per atom in nine of ten, but about one magnetic run in fifty ended in another state."}, "notes": ["A learned potential took the relaxation's first steps, and DFT finished it. No distortion of lower symmetry was looked for, except any that an order of spins or orbitals brings, so the crystal may be unstable against one.", "The hull is built from a list of measured and predicted phases of these elements, in the same method. Most of those were relaxed by a learned potential and then loosely by DFT, which in a few left the potential's cell as it was.", "In our tests the cohesive energies of 22 transition metals missed by 0.4 eV per atom on average, and a compound carries its elements' errors in proportion.", "The states at the Fermi level are averaged over about 0.1 eV.", "A label such as Al1 counts that element's sites, in the structure's order.", "The formation energy is relative to ω-Zr (lower in r²SCAN than its usual form), fcc Al and N₂ molecules.", "Our list of phases has no other structure of this formula, so none was compared."], "structure": {"origin_choice": 2, "cell": {"a": 12.261}, "sites": [["Zr", "48f", 0.4402, 0.125, 0.125], ["Al", "16c", 0, 0, 0], ["Al", "32e", 0.2094, 0.2094, 0.2094], ["N", "16d", 0.5, 0.5, 0.5]], "relaxed_in": "r²SCAN", "before_relaxation": {"source": "a calculated one from the Alexandria database", "space_group": "Fd-3m", "origin_choice": 2, "cell": {"a": 12.317}, "sites": [["Zr", "48f", 0.4402, 0.125, 0.125], ["Al", "16c", 0, 0, 0], ["Al", "32e", 0.2092, 0.2092, 0.2092], ["N", "16d", 0.5, 0.5, 0.5]]}}, "values": {"formation_energy_eV_per_atom": -0.942, "energy_above_hull_meV_per_atom": 38, "cohesive_energy_eV_per_atom": 5.6, "band_gap_eV": 0.0, "states_at_fermi_level_per_eV_per_atom": 0.47, "unenhanced_sommerfeld_coefficient_mJ_per_K2_per_mol_of_atoms": 1.11, "density_g_per_cm3": 5.31, "volume_Å3_per_atom": 16.46, "magnetic_order": "none", "dimensions_of_bonding": 3, "is_polar": false, "nearest_neighbours_Å": {"Zr–N": 2.29, "Al–Al": 2.66}, "neighbours": {"Zr": "2 N at 2.29 Å (143° apart), 6 Al (2 at 2.88, 2 at 3.18 and 2 at 3.19 Å) and 8 Zr (4 at 3.20 and 4 at 3.27 Å)", "Al1": "6 Al at 2.66 Å and 6 Zr at 3.18 Å [icosahedron]", "Al2": "6 Al (3 at 2.66 and 3 at 2.93 Å) and 6 Zr (3 at 2.88 and 3 at 3.19 Å)", "N": "6 Zr at 2.29 Å [NZr₆ octahedron]"}, "lowest_mixture_of_other_formulas": [{"formula": "ZrAl2", "space_group": "P6_3/mmc", "share_of_atoms": 0.571, "formation_energy_eV_per_atom": -0.607, "structure_is_from": "the Materials Project"}, {"formula": "Zr3AlN", "space_group": "Cmcm", "share_of_atoms": 0.238, "formation_energy_eV_per_atom": -1.095, "structure_is_from": "the Materials Project"}, {"formula": "ZrN", "space_group": "P6_3/mmc", "share_of_atoms": 0.191, "formation_energy_eV_per_atom": -1.953, "structure_is_from": "our own calculations"}], "energy_above_that_mixture_meV_per_atom": 38}, "notes_on_the_results": {"notes": ["The ZrN in the mixture lies 16 meV per atom below a measured form, which is in space group Fm-3m (COD 1538058).", "No lower state came from starting with parallel spins."]}, "run_times": {"relaxation_and_ground_state": ["The learned potential PET-MAD, first guess at the structure, which DFT may not use (28 atoms): 12 s on 4 vCPUs (Intel Xeon).", "r²SCAN single point, 5 runs (28 atoms): from 9 s (4×4×4 k-mesh, light settings) to 37 s (4×4×4 k-mesh, spin-polarised, light settings) on 4 vCPUs, summing to 1.8 min.", "r²SCAN relaxation (28 atoms, 5×5×5 k-mesh, 5 steps): 40 s on 4 vCPUs (Intel Xeon Platinum 8375C).", "r²SCAN single point with band energies (28 atoms, 5×5×5 k-mesh, bands at 29 k-points): 18 s on 4 vCPUs (AMD EPYC 9R45).", "Together these used 12 vCPU-minutes."]}}